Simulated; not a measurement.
{"formula": "Rb2CuV2O4(PO4)2", "space_group": "P2_1/c", "property": "lattice thermal conductivity", "of": {"temperature_K": 300}, "method": {"name": "the phonons' Boltzmann equation with three-phonon, four-phonon and isotope scattering but none by spins, and wave-like tunnelling between branches, on forces from r²SCAN", "program": "The DFT code, and phono3py 4.13, with our own scripts for the force constants, the four-phonon rates and the isotopes' scattering", "known_error": "In our test of r²SCAN near 300 K on 44 crystals that are bonded in three dimensions, it lay typically 13% above single crystals' measured values and 50% above polycrystals', and one in ten was off by a factor of 2. None of those was a metal or a magnet, or held hydrogen. Our first tests had four-phonon rates from the quartic constants alone. With this record's method, on r²SCAN's or r²SCAN+rVV10's forces from the DFT code, 68 crystals' conductivities near 300 K lay a median of 12% above their measured values, and missed them by a factor of 1.3 on average. Most of those have no molecular ion."}, "notes": ["The conductivity is a mean over directions, for the perfect lattice as it is at 0 K, whether or not that survives to this temperature.", "The force constants were fitted to the forces in 70 randomly displaced supercells, with Born charges found by perturbation theory with PBEsol+U, on the crystal as relaxed in that, with a U of 7 eV on Cu and 2.4 eV on V.", "The forces are those of the ferromagnetic state that was calculated, at 0 K. Heat that the spins carry is left out, and so is their scattering of phonons. That scattering would lower the lattice's part, above all where the spins are disordered. In our test at 300 K, MnF₂, MnO and MnTe, and NiO and Fe₂O₃ with a U, came out at 0.7 to 1.4 times their measured conductivities, but Cr₂O₃ at 3.4 times.", "The strongest bonds set the cubic forces' share, which says little of a loosely held atom.", "The carriers' medians are weighted by the heat that each mode carries, and that of the free path needn't be the product of the other two. These medians follow whichever modes still carry the heat, so more scattering can raise them.", "Branches are counted from the lowest at each wavevector.", "The phonons' mesh has 135 wavevectors, and a listed mode's share of the heat is that of all its equivalent wavevectors together. The modes nearest Γ also stand for the longer waves that the mesh misses, so their shares, and those of the lowest frequencies, depend on the mesh.", "Tunnelling between branches is in the conductivity, and is left out of the shares of the heat and of the medians.", "An element's sites are numbered in the order in which the structure lists them.", "The heat capacity and the diffusivity too are the vibrations' alone.", "Wavevectors q are in the reciprocal axes of the conventional cell.", "The remaining notes are on the crystal's structure and ground state.", "r²SCAN can choose the wrong magnetic order, or give one to a crystal that really has none."], "caution": "The crystal's structure or ground state is in some doubt; see the notes after the results.", "values": {"conductivity_W_per_m_K": 0.99, "conductivity_by_axis_W_per_m_K": {"a": 0.84, "b": 1.1, "c": 1.1}, "isotopically_pure_conductivity_W_per_m_K": 0.99, "conductivity_in_100_nm_grains_W_per_m_K": 0.92, "conductivity_by_axis_within_one_100_nm_grain_W_per_m_K": {"a": 0.79, "b": 1.0, "c": 0.97}, "frequency_below_which_heat_is_carried_in_100_nm_grains_cm-1": {"50%": 80, "90%": 396}, "percent_of_heat_by_the_lowest_three_branches_in_100_nm_grains": 40, "lattice_thermal_diffusivity_mm2_per_s": 0.48, "isochoric_heat_capacity_MJ_per_m3_K": 2.04, "heat_carriers": {"median_free_path_nm": 2.0, "median_speed_km_per_s": 1.4, "median_lifetime_ps": 1.9, "percent_of_heat_capacity_that_carries_half_the_heat": 2.9}, "frequency_below_which_heat_is_carried_cm-1": {"50%": 61, "90%": 369}, "percent_of_heat_by_frequency_cm-1": {"0 to 50": 47, "50 to 100": 13, "100 to 150": 8, "150 to 200": 7, "200 to 250": 5, "250 to 300": 4, "300 to 350": 6, "350 to 400": 2, "400 to 450": 3, "450 to 500": 1, "over 500": 5}, "percent_of_heat_by_branch": {"1": 16, "2": 21, "3": 8, "4": 1, "5": 1, "6": 1, "7 to 114": 51}, "modes_that_carry_the_most_heat": [{"branch": 2, "at": "q = (0, 0, 1/5)", "equivalent_wavevectors": 2, "frequency_cm-1": 22, "speed_km_per_s": 3.0, "lifetime_ps": 26, "percent_of_heat": 6.2}, {"branch": 3, "at": "q = (1/9, 0, 0)", "equivalent_wavevectors": 2, "frequency_cm-1": 33, "speed_km_per_s": 3.9, "lifetime_ps": 7.8, "percent_of_heat": 3.6}, {"branch": 2, "at": "q = (0, 1/3, 0)", "equivalent_wavevectors": 2, "frequency_cm-1": 30, "speed_km_per_s": 2.6, "lifetime_ps": 9.9, "percent_of_heat": 3.0}, {"branch": 1, "at": "q = (0, 1/3, 0)", "equivalent_wavevectors": 2, "frequency_cm-1": 25, "speed_km_per_s": 2.3, "lifetime_ps": 8.9, "percent_of_heat": 2.0}, {"branch": 2, "at": "q = (0, 1/3, 1/5)", "equivalent_wavevectors": 4, "frequency_cm-1": 31, "speed_km_per_s": 2.6, "lifetime_ps": 4.0, "percent_of_heat": 1.8}, {"branch": 3, "at": "q = (0, 0, 1/5)", "equivalent_wavevectors": 2, "frequency_cm-1": 31, "speed_km_per_s": 3.7, "lifetime_ps": 4.7, "percent_of_heat": 1.7}, {"branch": 2, "at": "q = (1/9, 1/3, 0)", "equivalent_wavevectors": 4, "frequency_cm-1": 33, "speed_km_per_s": 2.3, "lifetime_ps": 5.2, "percent_of_heat": 1.7}, {"branch": 2, "at": "q = (1/9, 0, 0)", "equivalent_wavevectors": 2, "frequency_cm-1": 19, "speed_km_per_s": 2.5, "lifetime_ps": 9.5, "percent_of_heat": 1.7}], "heat_capacity_weighted_anharmonic_linewidth_percent_of_frequency": 3.2, "cubic_forces_at_classical_thermal_displacements_percent_of_harmonic": 14, "four_phonon_percent_of_heat_carrying_phonons_scattering": 15, "tunnelling_percent_of_conductivity": 36}, "structure": {"cell": {"a": 4.965, "b": 11.406, "c": 9.558, "beta": 94.31}, "sites": [["Rb", "4e", 0.07, 0.1335, 0.3923], ["Cu", "2a", 0, 0, 0], ["V", "4e", 0.4442, 0.6106, 0.7534], ["P", "4e", 0.4878, 0.6407, 0.4223], ["O", "4e", 0.1279, 0.6203, 0.7814], ["O", "4e", 0.1871, 0.6144, 0.3966], ["O", "4e", 0.3368, 0.0332, 0.1156], ["O", "4e", 0.4083, 0.0181, 0.6374], ["O", "4e", 0.4324, 0.1715, 0.923], ["O", "4e", 0.4289, 0.2429, 0.1692]], "relaxed_in": "r²SCAN", "starting_structure": "a measured one from the Crystallography Open Database"}, "ground_state": {"method": "r²SCAN", "program": "dft", "energy_above_hull_meV_per_atom": 0, "magnetic_order": "ferromagnetic", "kind_of_order_is_decided_in_this_method": false}, "notes_on_the_results": {"notes": ["The isotopes' scattering is by Tamura's formula, with each atom's density of modes from our own sum over 8,771 wavevectors, in place of phono3py's widths.", "The four-phonon rates are our own sum of the golden rule. Beside the quartic constants, their amplitude has the cubic ones in second order, which cancel much of the quartic term where stiff bonds swing.", "Resonances, which the three-phonon rates already count, are subtracted from the four-phonon ones, and a rate that then falls below zero is set to zero.", "The conductivity along b may not be converged, since the mesh of phonons has no more wavevectors along b than the coarser one that checks it.", "The conductivity would be 12% higher without four-phonon scattering, and unchanged in the relaxation-time approximation.", "Our own correction for the longest sound waves, which phono3py's mesh samples poorly, gives 8% of the conductivity.", "The grains' walls are taken to scatter every phonon. The conductivity in grains includes 0.36 W/(m K) of tunnelling, which was calculated again with the walls' scattering added to the modes' widths. The values by axis within one grain include tunnelling.", "Tunnelling isn't calculated again for the mean values without four-phonon scattering and with one isotope of each element, but is held at 0.36 W/(m K).", "By the fitted force constants, the lowest optical mode at Γ is 40 cm⁻¹, with 59% of its kinetic energy on O (25% on O6 and 11% on O4), 19% on V and 12% on Rb; and the lowest mode of the waves that double the cell, at q = (0, 0, 1/2), is 32 cm⁻¹, moving the atoms mostly along a, with 38% of its kinetic energy on Rb, 32% on O and 12% on V. Under 40 cm⁻¹ the fit can be off by tens of cm⁻¹, and can hide a weak instability. A mode can be low because its atoms are heavy, so these shares needn't show which atom is held most loosely.", "A separate calculation of its harmonic spectrum, by frozen waves, found no imaginary mode at its own wavevectors.", "The remaining notes are on the crystal's structure and ground state.", "The magnetic order is undecided, since the lowest states are too close to rank with confidence.", "Without a U, the gap in r²SCAN of a compound with moments on an open d shell can be several times too narrow."]}, "run_times": {"this_property": ["Drawing of randomly displaced supercells: 5 s on 4 vCPUs (AMD EPYC).", "r²SCAN single point, 74 runs (spin-polarised): from 42 s (152 atoms, 4 k-points) to 4.9 min (190 atoms, 4 k-points) on 16 vCPUs, summing to 1.8 h.", "PBEsol+U single point, 2 runs (38 atoms, 20 k-points, spin-polarised): 55 to 57 s each on 4 vCPUs (Intel Xeon).", "PBEsol+U single point (38 atoms, 72 k-points, spin-polarised): 24 s on 16 vCPUs (AMD EPYC).", "PBEsol+U search for the lowest filling of the orbitals (38 atoms, 6 k-points, spin-polarised, light settings): 2.3 min on 4 vCPUs (Intel Xeon).", "PBEsol+U relaxation (38 atoms, 20 k-points, spin-polarised, 8 steps): 31 s on 16 vCPUs (AMD EPYC).", "PBEsol+U single point with band energies, 3 runs (38 atoms, 72 k-points, spin-polarised): from 22 s (bands at 10 k-points) to 45 s (bands at 71 k-points) on 16 vCPUs (AMD EPYC), summing to 1.8 min.", "PBEsol+U DFPT permittivity and Born charges with their ground state (38 atoms, 36 k-points, further k-points of its own for the field's response, spin-polarised): 2.2 min on 16 vCPUs (AMD EPYC).", "phono3py and our own script, phonon Boltzmann transport with three-phonon scattering and randomly sampled four-phonon processes, after a fit of force constants to given forces (38 atoms, 135 three-phonon q-points): 27 min on 16 vCPUs (Intel Xeon).", "Together these used 38 vCPU-hours."]}}